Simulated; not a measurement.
{"formula": "SrWO4", "space_group": "Cmc2_1", "property": "piezoelectric response", "method": {"name": "r²SCAN, from the Berry phases and stresses of strained cells, the Born charges and the vibrations at Γ, at 0 K", "program": "dft", "known_error": "In our tests of r²SCAN on three crystals like wurtzite, d₃₃ was 2 to 20% from the measured one, and a soft crystal's coefficients, or those whose electrons' and atoms' parts largely cancel, can be much further off."}, "notes": ["The values leave out spin–orbit coupling.", "The remaining notes are on the crystal's structure and ground state.", "The gap in r²SCAN is typically 20 to 30% too narrow, by our tests."], "caution": "Some of these results are doubtful; see the notes after them.", "values": {"largest_longitudinal_e_C_per_m2": null, "largest_longitudinal_d_pC_per_N": null, "largest_shear_d_pC_per_N": null, "size_of_hydrostatic_d_pC_per_N": null, "largest_longitudinal_g_mV_m_per_N": null, "largest_thickness_coupling_k2_percent": null, "largest_shear_thickness_coupling_k2_percent": null, "largest_clamped_film_e31f_C_per_m2": null, "largest_harvesting_figure_GPa": null, "e_C_per_m2": null, "d_pC_per_N": null}, "structure": {"cell": {"a": 3.872, "b": 14.519, "c": 5.753}, "sites": [["Sr", "4a", 0, 0.1593, 0], ["W", "4a", 0, 0.4103, 0.0429], ["O", "4a", 0, 0.0807, 0.5721], ["O", "4a", 0, 0.3069, 0.2346], ["O", "4a", 0, 0.343, 0.7848], ["O", "4a", 0, 0.4747, 0.3837]], "relaxed_in": "r²SCAN", "starting_structure": "a calculated one from the Alexandria database"}, "ground_state": {"method": "r²SCAN", "program": "dft", "energy_above_hull_meV_per_atom": 99, "magnetic_order": "none"}, "notes_on_the_results": {"notes": ["No reliable coefficients were found. A vibration at Γ is imaginary, at 169i cm⁻¹, so in r²SCAN the crystal would distort, unless zero-point motion or heat holds it. The response to a strain is given only at a minimum. That vibration's kinetic energy is 61% O and 34% W. Moving the atoms along the vibration at 169i cm⁻¹ would lower the space group to Cc.", "The remaining notes are on the crystal's structure and ground state.", "The crystal lies 99 meV per atom above another structure of this formula, one from the Materials Project in space group I4_1/a."]}, "run_times": {"this_property": ["r²SCAN DFPT Γ-point phonons, permittivity and Born charges with their ground state (12 atoms, 60 k-points, further k-points of its own for the field's response): 36 s on 16 vCPUs (Intel Xeon)."]}}